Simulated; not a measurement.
{"formula": "LiTl3Mn2Br9", "space_group": "P-3m1", "property": "electric field gradients and quadrupole couplings", "method": {"name": "r²SCAN+U+rVV10 (U = 1.7 eV on Mn)", "program": "dft", "known_error": "In our tests on 74 crystals, none a known magnet or with a U, 83 quadrupole couplings lay typically 10% from the measured ones, but small ones can be far off, and in four salts with nearly degenerate d orbitals Fe's Mössbauer splittings were mostly 1.6 to 3 times too large."}, "notes": ["The gradients are for atoms at rest. Vzz is the tensor's principal value of largest size. A coupling is the size of eQVzz/h, for the isotope's tabulated quadrupole moment Q (Stone, IAEA, INDC(NDS)-0833, 2021). A site's number counts its element's sites in the structure's order.", "Spin–orbit coupling is left out, which can move the gradients at and beside Tl. In our tests it moved some heavy elements' by next to nothing, and Bi's in Bi₂Se₃ by over half.", "We haven't compared a gradient at Tl1 and Tl2 with measurement, so the known error doesn't cover it.", "The gradients are those of the magnetic state, whose order, uneven filling of the orbitals or slight distortion can give a site a gradient or an asymmetry that the structure's symmetry forbids. Where it makes a site's atoms differ, the largest is given. An NQR line leaves out the hyperfine field of that order, which would split it.", "The remaining notes are on the crystal's structure and ground state.", "r²SCAN+U+rVV10 can choose the wrong magnetic order, or give one to a crystal that really has none."], "caution": "Some of these results are doubtful; see the notes after them.", "values": {"sites": {"Li": {"Vzz_1e21_V_per_m2": 0.0}, "Tl1": {"Vzz_1e21_V_per_m2": -1.27, "asymmetry": 0.0}, "Tl2": {"Vzz_1e21_V_per_m2": 0.12, "asymmetry": 0.0}, "Mn": {"Vzz_1e21_V_per_m2": 0.33, "asymmetry": 0.0, "isotope": "55Mn", "quadrupole_coupling_size_MHz": 2.61, "highest_NQR_line_MHz": 0.782}, "Br1": {"Vzz_1e21_V_per_m2": 33.7, "asymmetry": 0.09, "Vzz_axis": "towards a neighbouring Mn", "isotope": "79Br", "quadrupole_coupling_size_MHz": 252, "highest_NQR_line_MHz": 126}, "Br2": {"Vzz_1e21_V_per_m2": 19.9, "asymmetry": 0.09, "Vzz_axis": "along its bonds to Li and Mn", "isotope": "79Br", "quadrupole_coupling_size_MHz": 149, "highest_NQR_line_MHz": 74.4}}}, "structure": {"cell": {"a": 7.348, "c": 9.04}, "sites": [["Li", "1a", 0, 0, 0], ["Tl", "1b", 0, 0, 0.5], ["Tl", "2d", "1/3", "2/3", 0.1441], ["Mn", "2d", "1/3", "2/3", 0.6727], ["Br", "3f", 0.5, 0, 0.5], ["Br", "6i", 0.1671, 0.8329, 0.8294]], "relaxed_in": "r²SCAN+U+rVV10 (U = 1.7 eV on Mn)", "starting_structure": "a calculated one from the Alexandria database"}, "ground_state": {"method": "r²SCAN+U+rVV10", "program": "dft", "energy_above_hull_meV_per_atom": 62, "magnetic_order": "ferromagnetic"}, "notes_on_the_results": {"notes": ["By Löwdin's projections, Br1's p orbital along the axis of Vzz holds 1.69 electrons, and the two across it 1.90 each on average; Br2's p orbital along the axis of Vzz holds 1.76 electrons, and the two across it 1.87 each on average. These counts move charge from anions to cations, so they compare only between sites with like neighbours, and to about 0.03 electron. In our tests such counts followed large changes of a gradient, but not always those of about 10%.", "At Li, Vzz is under 0.005 in size, and is counted as zero.", "At Tl1, Tl2 and Mn, a coarser mesh of k-points may change the gradient by up to a quarter, or by 0.04 × 10²¹ V/m² where it is small.", "The remaining notes are on the crystal's structure and ground state.", "The electrons with a U may settle in several states, and this is the lowest that a search found in this cell.", "The ground state's Fermi level lies about 0.3 eV below a gap of about 2.8 eV, with 1 hole between them for every 15 atoms.", "The crystal comes out as a metal with its U, which suits insulators: a U favours moments, and an order of charges or orbitals that would open a gap can be missed."]}, "run_times": {"this_property": ["r²SCAN+U+rVV10 single point with electric field gradients, 2 runs (15 atoms, spin-polarised): 44 s (288 k-points) and 57 s (525 k-points) on 16 vCPUs (Intel Xeon).", "r²SCAN+U+rVV10 single point (15 atoms, 288 k-points, spin-polarised): 41 s on 16 vCPUs (Intel Xeon).", "Together these used 38 vCPU-minutes."]}}